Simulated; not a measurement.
{"formula": "CsRb2SiF7", "space_group": "P4/mbm", "property": "lattice thermal conductivity", "of": {"temperature_K": 300}, "method": {"name": "the phonons' Boltzmann equation with three-phonon, four-phonon and isotope scattering, and wave-like tunnelling between branches, on forces from r²SCAN", "program": "The DFT code, phono3py 4.13 and FourPhonon 1.3, with our own scripts for the force constants", "known_error": "In our tests near 300 K, some in PBEsol, crystals that were too anharmonic for this method or had imaginary modes came out at 0.3 to 4 times the measured value."}, "notes": ["An element's sites are numbered in the order in which the structure lists them.", "Wavevectors q are in the reciprocal axes of the conventional cell.", "The remaining notes are on the crystal's structure and ground state.", "The gap of a halide in r²SCAN is typically 25 to 35% too narrow, by our tests."], "caution": "Some of these results are doubtful; see the notes after them.", "structure": {"cell": {"a": 8.031, "c": 5.859}, "sites": [["Cs", "2a", 0, 0, 0], ["Rb", "4h", 0.1935, 0.6935, 0.5], ["Si", "2d", 0, 0.5, 0], ["F", "2b", 0, 0, 0.5], ["F", "4g", 0.1488, 0.6488, 0], ["F", "8k", 0.3948, 0.8948, 0.2068]], "relaxed_in": "r²SCAN", "starting_structure": "a measured one from the Crystallography Open Database"}, "values": {"conductivity_W_per_m_K": null}, "ground_state": {"method": "r²SCAN", "program": "dft", "energy_above_hull_meV_per_atom": 0, "magnetic_order": "none"}, "notes_on_the_results": {"notes": ["The conductivity isn't settled, since at 300 K the calculated widths of its phonons are on average 10.4% of their frequencies, and we trust this perturbation theory only up to 8%. Without four-phonon scattering, whose calculated rates are unsure once they are so high, the mean width would be 3.4%. The fitted force constants give no imaginary phonon.", "The solution itself came to 0.63 W/(m K), as a mean over directions. That and the figures below may be far off, and count as no values. In our tests, crystals that were too anharmonic mostly came out at 0.4 to 0.9 times their measured conductivities, but CuI at 4 times. The force constants were fitted to the forces in 62 randomly displaced supercells, with Born charges found by perturbation theory with r²SCAN.", "By direction, the solution came to 0.56 W/(m K) in the plane of a and b, and 0.75 along c.", "The heat capacity is 2.01 MJ/(m³ K). In displacements as large as classical thermal motion's, the cubic forces are 17% of the harmonic ones. The strongest bonds set that figure, which says little of a loosely held atom. Over all the modes, most of which carry little heat, the phonons' widths are on average 10.4% of their frequencies, and would be 3.4% without four-phonon scattering. Four-phonon collisions make 26% of the scattering of those that carry the heat.", "Half of the heat is carried by phonons below 36 cm⁻¹, and nine tenths below 191, in a spectrum that reaches 784 and whose widest gap runs from 498 to 648. Half is carried by free paths of over 5.0 nm, in modes that hold 0.94% of the heat capacity. Half is carried by phonons that are faster than 1.8 km/s, and half by those that live longer than 3.1 ps. These medians follow whichever modes still carry the heat, so more scattering can raise them.", "By frequency, in steps of 50 cm⁻¹ from zero, the shares of the heat are 69, 13, 3, 7, 3, 0, 0 and 1%, with 5% above 400. By branch, counted from the lowest at each wavevector, the first 6 carry 18, 22, 26, 3, 1 and 1%, and the other 60 together 29%.", "These are the 8 modes with the largest shares of the heat on this mesh of 225 wavevectors, each with its number of equivalent wavevectors, its frequency, speed and lifetime, and their joint share: branch 3 at q = (1/5, 0, 1/9), ×8, 36 cm⁻¹, 3.2 km/s, 5.1 ps, 7.7%; branch 3 at q = (1/5, 0, 0), ×4, 26 cm⁻¹, 3.0 km/s, 7.4 ps, 6.4%; branch 3 at q = (0, 0, 1/9), ×2, 25 cm⁻¹, 3.8 km/s, 8.3 ps, 3.9%; branch 2 at q = (1/5, 0, 0), ×4, 17 cm⁻¹, 1.9 km/s, 9.2 ps, 3.3%; branch 2 at q = (1/5, 0, 1/9), ×8, 21 cm⁻¹, 1.9 km/s, 6.4 ps, 3.3%; branch 1 at q = (1/5, 0, 0), ×4, 17 cm⁻¹, 2.0 km/s, 8.7 ps, 3.2%; branch 1 at q = (1/5, 0, 1/9), ×8, 20 cm⁻¹, 1.8 km/s, 6.3 ps, 3.2%; branch 3 at q = (1/5, 1/5, 0), ×4, 40 cm⁻¹, 3.0 km/s, 2.7 ps, 1.9%. The modes nearest Γ also stand for the longer waves that the mesh misses, so their shares, and those of the lowest frequencies, depend on the mesh. The four-phonon rates are sampled at random, so the lifetime and share of a mode that is scattered mostly that way can be far off.", "It would be 42% higher without four-phonon scattering, the same with one isotope of each element, and 1% lower by relaxation times, which treat every collision as resisting the flow. Tunnelling between modes gives 33% of it, or 0.21 W/(m K), which is left out of the shares of the heat above. Our own correction for the longest sound waves, which phono3py's mesh samples poorly, gives 11% of the conductivity. In grains of 100 nm, whose walls scatter every phonon, it is 0.59 W/(m K), or 94% as much. That includes 0.21 W/(m K) of tunnelling, which was calculated again with the walls' scattering added to the modes' widths. Of the heat in those grains, tunnelling aside, half is carried below 37 cm⁻¹ and nine tenths below 195, and the lowest three branches carry 64%. With tunnelling, the conductivity within such a grain is 0.53 W/(m K) along a, 0.53 along b and 0.70 along c. Tunnelling isn't calculated again for the mean values without four-phonon scattering and with one isotope of each element, but is held at 0.21 W/(m K).", "By the fitted force constants, the lowest optical mode at Γ is 52 cm⁻¹, moving the atoms mostly perpendicular to c, with 69% of its kinetic energy on Cs, 16% on F and 11% on Rb; and the lowest mode of the waves that double the cell, at M, is 27 cm⁻¹, moving the atoms mostly perpendicular to c, with 66% of its kinetic energy on Cs, 23% on F (11% on F3 and 11% on F2) and 11% on Rb. Under 40 cm⁻¹ the fit can be off by tens of cm⁻¹, and can hide a weak instability. A mode can be low because its atoms are heavy, so these shares needn't show which atom is held most loosely.", "At 300 K its phonons are strongly damped. Heat then also shifts their frequencies, which is left out, and can change the value by a third or more.", "A separate calculation of its harmonic spectrum, by frozen waves, found no imaginary mode at its own wavevectors."]}, "run_times": {"this_property": ["Drawing of randomly displaced supercells: 2 s on 4 vCPUs (AMD EPYC).", "r²SCAN single point, 66 runs: from 7 s (66 atoms, 4 k-points) to 32 s (110 atoms, 6 k-points) on 16 vCPUs (AMD EPYC), summing to 16 min.", "r²SCAN DFPT permittivity and Born charges with their ground state (22 atoms, 24 k-points, further k-points of its own for the field's response): 14 s on 16 vCPUs (AMD EPYC).", "phono3py and FourPhonon, phonon Boltzmann transport with three-phonon scattering and randomly sampled four-phonon processes, after a fit of force constants to given forces (22 atoms, 225 three-phonon q-points): 2.2 min on 16 vCPUs (AMD EPYC).", "Together these used 5.0 vCPU-hours."]}}